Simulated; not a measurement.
{"formula": "GaPO4", "space_group": "P3_121", "property": "point defect", "of": {"defect": "O vacancy", "site": ["O", "6c", 0.0886, 0.6808, 0.2746]}, "method": {"name": "HSE06 supercell at one k-point, with the atoms held where r²SCAN left them after a search in PBEsol, and corrected for its size", "program": "VASP 6.6.1, with our DFT code for the band gap and the permittivities, and pydefect 0.10.1 for the correction", "known_error": "Seven anion vacancies' levels were 0.5 eV from measured ones on average."}, "notes": ["Charges from +2 to 0 were calculated, in a supercell of 72 atoms whose images lie 9.8 Å apart. There, at one mean-value k-point, away from Γ, VASP relaxed nine defect structures with PBEsol, and then, with r²SCAN, the best at each charge that the defect held. A relaxation stops, often at its first step in the second functional, once it is predicted to gain under 4 meV more in the first or 8 meV in the second, and that gain is counted. One that runs out of steps may have up to 50 meV left. The size correction (after Kumagai and Oba) uses a static permittivity of 5.5 to 5.6 by axis. Of two sites it is on the one that is lowest at a charge of +2, by 0.74 eV in PBEsol. Its other charges were started only there, and on another site its levels may differ.", "Only the nearest neighbours are listed, so longer bonds may be left out.", "The remaining notes are on the crystal's structure and ground state.", "The gap in r²SCAN is typically 20 to 30% too narrow, by our tests."], "caution": "Some of these results are doubtful; see the notes after them.", "structure": {"cell": {"a": 4.904, "c": 11.082}, "sites": [["Ga", "3a", 0.4561, 0, "1/3"], ["P", "3b", 0.4559, 0, "5/6"], ["O", "6c", 0.0886, 0.6808, 0.2746], ["O", "6c", 0.1343, 0.7259, 0.7951]], "relaxed_in": "r²SCAN", "starting_structure": "a measured one from the Crystallography Open Database"}, "values": {"host_band_gap_eV": 6.68, "stable_charges": [2, 0], "further_charges_may_be_stable": true, "transition_levels": [{"charges": "+2/0", "above_valence_band_eV": 2.59, "below_conduction_band_eV": 4.09}]}, "ground_state": {"method": "r²SCAN", "program": "our DFT code", "energy_above_hull_meV_per_atom": 0, "magnetic_order": "none"}, "notes_on_the_results": {"notes": ["VASP then ran HSE06 on three of the defect's structures and on the perfect cell, with the atoms held. Those are the states that were stable in r²SCAN or might become so, and the hybrid hasn't tested any other charge. The valence-band top is the perfect cell's highest level, moved by r²SCAN's step from its k-point to the true top, and the gap of 6.7 eV is HSE06's by our DFT code.", "As the Fermi level rises through the gap, the defect's charge goes from +2 to 0. (+2/0) lies 2.59 eV above the valence-band top and 4.09 eV below the conduction-band bottom. It takes more than one electron at once (negative U), and there the charge +1 lies 1.28 eV higher. No negative state was found to be stable in the gap.", "Counting from the valence-band top, the study from r²SCAN's energies, in the same gap, has (+2/0) at 2.52 eV.", "At a charge of +2, one P atom nearby moves 1.4 Å away from the site, and then has 4 O at 1.49 to 1.74 Å. At a charge of 0, its nearest P (at first 1.53 Å away) moves about 0.3 Å inwards, and its nearest Ga (at first 1.82 Å away) moves about 0.3 Å inwards.", "At a charge of 0 at least one starting structure didn't settle, or rearranged the whole cell, and is left out. No run was made at a negative charge, since the search stops where PBEsol shows no level of the defect's own for more electrons, so such a state isn't ruled out.", "HSE06 often makes so wide a gap too narrow, by a few tenths of an eV or, in the widest, by over 2 eV, so levels may lie further from one edge or both than is given, and one just inside the true gap may be missed."]}, "run_times": {"this_property": ["Our DFT code, r²SCAN single point (18 atoms, 50 k-points): 16 s on 4 vCPUs (Intel Xeon).", "Our DFT code, HSE06 single point with band energies (18 atoms, 36 k-points, bands at 1 k-point): 44 s on 16 vCPUs (AMD EPYC).", "Our DFT code, r²SCAN single point with band energies (18 atoms, 108 k-points, bands at 4 k-points): 16 s on 4 vCPUs (AMD EPYC).", "Our DFT code, r²SCAN DFPT Γ-point phonons, permittivity and Born charges with their ground state (18 atoms, 50 k-points, further k-points of its own for the field's response): 2.3 min on 4 vCPUs (Intel Xeon Platinum 8259CL).", "pydefect, finite-size charge corrections, 9 runs: 2 to 3 s each on 4 vCPUs, summing to 23 s.", "Its runs, timed or not, include those on the perfect crystal, and the semilocal search for the defect's structures."]}}